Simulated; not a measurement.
{"series": "F on the dangling bonds in a stack of HfO₂ on GaN(0001)", "what_changes": "the site", "about": "These values are gathered from the members' own records, and the series may have further members that aren't given here. A pair of members is compared in the methods that have both. The methods disagree on it if two put it in opposite orders, each by more than any stated margin, and it's otherwise too close to tell if one is within that margin. Signs are counted likewise. A percentage is null where the mean size is within the margin. Agreement between methods doesn't show that they're right.", "quantities": [{"quantity": "the binding energy against the free atoms or radicals, in eV, with the Fermi level at mid-gap in GaN", "methods_and_checks": ["Plane-wave PAW DFT, with waves that fade out about a cutoff of 510 eV and end at 561, the one k-point (¼, ¼, ¼) and 0.01 eV of Gaussian smearing. The meta-GGA r²SCAN and the screened hybrid HSE06 each relaxed all the atoms, at a fixed lattice. The learned potential PET-MAD proposed the forms. Each defect is in its lowest held charge, and a group such as OH is whole unless a note says otherwise. A layer's band edges are calculated apart, in the same functional on a k-mesh, and lined up by the potential at its inner atoms. They are the bulk material's, and lack a thin layer's confinement, though a monolayer's are those of the lone sheet. A crystal's have r²SCAN's shift from spin–orbit coupling, which nothing else has, and a glass's lie in the tails of its bands. Against 10 measured activation energies of H₂'s reaction with dangling bonds and of the H's loss, with zero-point terms, HSE06 was 0.35 eV off on average (16% of their size). That missed our marks, but beat predicting no change between like cases. The others' mean misses were: HISS 0.36 eV (17%), r²SCAN 0.39 eV (18%). At the Si and Ge of a channel, its barriers counted from H₂ in the gas were on average 0.33 eV too low (21%), and its energies to free an H atom 0.48 eV too high (18%). Some of the measured barriers count from H₂ dissolved in the oxide, which could move that first error by 0.1 eV (6%) either way. Those are all in Si, SiGe, SiC or SiO₂, and no other material's, passivant's or step's energy was checked. r²SCAN's anharmonic X–H stretches were on average 2.6% from 12 measured ones, some of them on free surfaces. That failed our check, as it did no better between like cases than predicting no change. Against 10 measured levels of dangling bonds at Si and SiC under SiO₂, HSE06 was 0.58 eV off on average (28% of the gap). That failed our check, as it did no better between like cases than predicting no change. On Si its +1/0 levels were on average 0.31 eV too low (28%), and its 0/−1 levels 0.13 eV too high (12%). On SiC those of a C adatom over a second-layer C, which may not be the measured centre, were 2.01 eV too high (62%). On the hollow site, which was tried afterwards, its +1/0 level was 0.43 eV too low (13%), and its 0/−1 level 0.92 eV too high (28%). Against 46 measured levels of main-group defects in bulk crystals, placed in the middle of such stacks' channels, HSE06 gave a value for 43, and was 0.13 eV off on average (7% of the gap). That missed our marks, but beat predicting no change between like cases. Against 24 measured levels of transition metals placed likewise, HSE06 was 0.18 eV off on average (13% of the gap). That passed our check. Against 9 measured levels in insulators, which are less surely assigned, HSE06 gave a value for 7, and was 0.54 eV off on average (8% of the insulator's calculated gap), mostly too low. That missed our marks, but beat predicting no change between like cases. Against 36 measured valence offsets at insulators, HSE06 was 0.73 eV off on average (36% of their size), mostly too low. That missed our marks, but beat predicting no change between like cases. HSE06's isotropic hyperfine couplings were a median of 22% from 9 measured ones. That missed our marks, but beat predicting no change between like cases. For HfO₂ on GaN(0001), the HSE06 barrier for holes from GaN into amorphous HfO₂, at its (0001) face, is 0.45 eV (75%) over the median of 5 laboratories' measurements, which span 1.1 eV. For HfO₂ on GaN(0001), the HSE06 barrier for holes from GaN into amorphous HfO₂, at its (000-1) face, is 0.71 eV (51%) under one laboratory's measurement."], "members": [{"member": "a dangling bond on Ga, backed by three N, at H165, 0.7 Å into the GaN from interface 1, the Ga face, (0001), of GaN under HfO₂", "note": "At mid-gap HSE06 has the charge +1 when bare, and 0 with the passivant. The stack was built round an H atom at this site, so a larger passivant may have less room than one that was there as the insulator grew. In HSE06 the passivant isn't only a cap, as it also bonds to other atoms: in charge 0, Hf201. Such a charge's energies aren't those of one bond.", "HSE06": 4.49, "HISS": 4.65, "r²SCAN": 4.95}, {"member": "a dangling bond on N, backed by three Ga, at H167, 1.2 Å into the GaN from interface 2, the N face, (000-1), of GaN under HfO₂", "note": "At mid-gap HSE06 has the charge −1 when bare, and −2 with the passivant. The stack was built round an H atom at this site, so a larger passivant may have less room than one that was there as the insulator grew. In HSE06 the passivant isn't only a cap, as it also bonds to other atoms: in charge 0, Hf230. Such a charge's energies aren't those of one bond. In HSE06's charge −1 the passivant has left the defect's own atoms, and bonds to Hf215 and Hf230. In HSE06's charge −2 the passivant has left the defect's own atoms, and bonds to Hf215, Hf230 and Hf263. With the passivant: In HSE06's charge −1 and −2 every held start rebonded, so that the defect left the site at which it was made, or spread into the glass. A level to a charge that stayed includes that rearrangement, which needn't be undone when the carrier returns.", "HSE06": 2.93, "HISS": 3.16, "r²SCAN": 3.4}], "agreement": {"margin": 0.05, "all methods": {"on_each_member's_sign": {"agree": 2, "disagree": 0}, "on_each_pair's_order": {"agree": 1, "disagree": 0}}, "HISS against HSE06": {"on_each_member's_sign": {"agree": 2, "disagree": 0}, "on_each_pair's_order": {"agree": 1, "disagree": 0}, "mean_difference": 0.195, "mean_absolute_difference_as_percent_of_the_mean_size": 5.3, "mean_absolute_difference_in_changes_between_members_as_percent_of_their_mean_size": 4.5}, "r²SCAN against HSE06": {"on_each_member's_sign": {"agree": 2, "disagree": 0}, "on_each_pair's_order": {"agree": 1, "disagree": 0}, "mean_difference": 0.465, "mean_absolute_difference_as_percent_of_the_mean_size": 12.5, "mean_absolute_difference_in_changes_between_members_as_percent_of_their_mean_size": 0.6}}}, {"quantity": "the energy that passivation takes up, in eV, with atoms exchanged with their elements and the Fermi level at mid-gap in GaN", "methods_and_checks": ["Plane-wave PAW DFT, with waves that fade out about a cutoff of 510 eV and end at 561, the one k-point (¼, ¼, ¼) and 0.01 eV of Gaussian smearing. The meta-GGA r²SCAN and the screened hybrid HSE06 each relaxed all the atoms, at a fixed lattice. The learned potential PET-MAD proposed the forms. Each defect is in its lowest held charge, and a group such as OH is whole unless a note says otherwise. A layer's band edges are calculated apart, in the same functional on a k-mesh, and lined up by the potential at its inner atoms. They are the bulk material's, and lack a thin layer's confinement, though a monolayer's are those of the lone sheet. A crystal's have r²SCAN's shift from spin–orbit coupling, which nothing else has, and a glass's lie in the tails of its bands. Against 10 measured activation energies of H₂'s reaction with dangling bonds and of the H's loss, with zero-point terms, HSE06 was 0.35 eV off on average (16% of their size). That missed our marks, but beat predicting no change between like cases. The others' mean misses were: HISS 0.36 eV (17%), r²SCAN 0.39 eV (18%). At the Si and Ge of a channel, its barriers counted from H₂ in the gas were on average 0.33 eV too low (21%), and its energies to free an H atom 0.48 eV too high (18%). Some of the measured barriers count from H₂ dissolved in the oxide, which could move that first error by 0.1 eV (6%) either way. Those are all in Si, SiGe, SiC or SiO₂, and no other material's, passivant's or step's energy was checked. r²SCAN's anharmonic X–H stretches were on average 2.6% from 12 measured ones, some of them on free surfaces. That failed our check, as it did no better between like cases than predicting no change. Against 10 measured levels of dangling bonds at Si and SiC under SiO₂, HSE06 was 0.58 eV off on average (28% of the gap). That failed our check, as it did no better between like cases than predicting no change. On Si its +1/0 levels were on average 0.31 eV too low (28%), and its 0/−1 levels 0.13 eV too high (12%). On SiC those of a C adatom over a second-layer C, which may not be the measured centre, were 2.01 eV too high (62%). On the hollow site, which was tried afterwards, its +1/0 level was 0.43 eV too low (13%), and its 0/−1 level 0.92 eV too high (28%). Against 46 measured levels of main-group defects in bulk crystals, placed in the middle of such stacks' channels, HSE06 gave a value for 43, and was 0.13 eV off on average (7% of the gap). That missed our marks, but beat predicting no change between like cases. Against 24 measured levels of transition metals placed likewise, HSE06 was 0.18 eV off on average (13% of the gap). That passed our check. Against 9 measured levels in insulators, which are less surely assigned, HSE06 gave a value for 7, and was 0.54 eV off on average (8% of the insulator's calculated gap), mostly too low. That missed our marks, but beat predicting no change between like cases. Against 36 measured valence offsets at insulators, HSE06 was 0.73 eV off on average (36% of their size), mostly too low. That missed our marks, but beat predicting no change between like cases. HSE06's isotropic hyperfine couplings were a median of 22% from 9 measured ones. That missed our marks, but beat predicting no change between like cases. For HfO₂ on GaN(0001), the HSE06 barrier for holes from GaN into amorphous HfO₂, at its (0001) face, is 0.45 eV (75%) over the median of 5 laboratories' measurements, which span 1.1 eV. For HfO₂ on GaN(0001), the HSE06 barrier for holes from GaN into amorphous HfO₂, at its (000-1) face, is 0.71 eV (51%) under one laboratory's measurement."], "members": [{"member": "a dangling bond on Ga, backed by three N, at H165, 0.7 Å into the GaN from interface 1, the Ga face, (0001), of GaN under HfO₂", "note": "At mid-gap HSE06 has the charge +1 when bare, and 0 with the passivant. The stack was built round an H atom at this site, so a larger passivant may have less room than one that was there as the insulator grew. In HSE06 the passivant isn't only a cap, as it also bonds to other atoms: in charge 0, Hf201. Such a charge's energies aren't those of one bond.", "HSE06": -3.72, "HISS": -4.0, "r²SCAN": -4.09}, {"member": "a dangling bond on N, backed by three Ga, at H167, 1.2 Å into the GaN from interface 2, the N face, (000-1), of GaN under HfO₂", "note": "At mid-gap HSE06 has the charge −1 when bare, and −2 with the passivant. The stack was built round an H atom at this site, so a larger passivant may have less room than one that was there as the insulator grew. In HSE06 the passivant isn't only a cap, as it also bonds to other atoms: in charge 0, Hf230. Such a charge's energies aren't those of one bond. In HSE06's charge −1 the passivant has left the defect's own atoms, and bonds to Hf215 and Hf230. In HSE06's charge −2 the passivant has left the defect's own atoms, and bonds to Hf215, Hf230 and Hf263. With the passivant: In HSE06's charge −1 and −2 every held start rebonded, so that the defect left the site at which it was made, or spread into the glass. A level to a charge that stayed includes that rearrangement, which needn't be undone when the carrier returns.", "HSE06": -2.15, "HISS": -2.51, "r²SCAN": -2.54}], "agreement": {"margin": 0.05, "all methods": {"on_each_member's_sign": {"agree": 2, "disagree": 0}, "on_each_pair's_order": {"agree": 1, "disagree": 0}}, "HISS against HSE06": {"on_each_member's_sign": {"agree": 2, "disagree": 0}, "on_each_pair's_order": {"agree": 1, "disagree": 0}, "mean_difference": -0.32, "mean_absolute_difference_as_percent_of_the_mean_size": 10.9, "mean_absolute_difference_in_changes_between_members_as_percent_of_their_mean_size": 5.1}, "r²SCAN against HSE06": {"on_each_member's_sign": {"agree": 2, "disagree": 0}, "on_each_pair's_order": {"agree": 1, "disagree": 0}, "mean_difference": -0.38, "mean_absolute_difference_as_percent_of_the_mean_size": 12.9, "mean_absolute_difference_in_changes_between_members_as_percent_of_their_mean_size": 1.3}}}]}